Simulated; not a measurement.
{"formula": "Li2V6O13", "space_group": "C2/m", "property": "relaxed structure and formation energy", "method": {"name": "r²SCAN+U (U = 1 eV on V)", "program": "dft", "known_error": "On oxides and halides with a U in our tests, it missed measured formation enthalpies by 0.03 eV per atom and volumes by 1% on average. Its competing phases and elements may have used any of our builds. Put on one zero, their energies agreed within 0.13 meV per atom in nine of ten, but about one magnetic run in fifty ended in another state."}, "notes": ["A learned potential took the relaxation's first steps, and DFT finished it. No distortion of lower symmetry was looked for, except any that an order of spins or orbitals brings, so the crystal may be unstable against one.", "The hull is built from a list of measured and predicted phases of these elements, in the same method. Most of those were relaxed by a learned potential and then loosely by DFT, which in a few left the potential's cell as it was.", "The energies of the metals with a U, and of O₂, F₂ and Cl₂, each have a shift that is fitted to measured formation enthalpies.", "The states at the Fermi level are averaged over about 0.1 eV.", "A label such as V1 counts that element's sites, in the structure's order.", "The formation energy is relative to bcc Li, V's fitted energy and O₂'s fitted energy.", "Our list of phases has no other structure of this formula, so none was compared.", "r²SCAN+U can choose the wrong magnetic order, or give one to a crystal that really has none.", "A U can give moments to a compound with one d electron that really has none, as it does the metal SrVO₃, and VO₂, whose ions really pair."], "caution": "Some of these results are doubtful; see the notes after them.", "structure": {"cell": {"a": 11.85, "b": 3.642, "c": 10.996, "beta": 100.36}, "sites": [["Li", "4i", 0.4048, 0, 0.857], ["V", "4i", 0.0921, 0, 0.6063], ["V", "4i", 0.1445, 0, 0.9514], ["V", "4i", 0.2047, 0, 0.3609], ["O", "2a", 0, 0, 0], ["O", "4i", 0.0689, 0, 0.4285], ["O", "4i", 0.1115, 0, 0.8005], ["O", "4i", 0.1541, 0, 0.2114], ["O", "4i", 0.261, 0, 0.5963], ["O", "4i", 0.3186, 0, 0.9929], ["O", "4i", 0.3751, 0, 0.3739]], "relaxed_in": "r²SCAN+U (U = 1 eV on V)", "before_relaxation": {"source": "a measured one from the Crystallography Open Database", "space_group": "C2/m", "cell": {"a": 11.857, "b": 3.66, "c": 10.909, "beta": 100.43}, "sites": [["Li", "4i", 0.4145, 0, 0.8632], ["V", "4i", 0.0908, 0, 0.6054], ["V", "4i", 0.1456, 0, 0.9532], ["V", "4i", 0.209, 0, 0.3635], ["O", "2a", 0, 0, 0], ["O", "4i", 0.0686, 0, 0.4266], ["O", "4i", 0.11, 0, 0.8013], ["O", "4i", 0.1578, 0, 0.2135], ["O", "4i", 0.2602, 0, 0.5932], ["O", "4i", 0.3197, 0, 0.992], ["O", "4i", 0.3794, 0, 0.3747]]}}, "values": {"formation_energy_eV_per_atom": -2.43, "energy_above_hull_meV_per_atom": 53, "band_gap_eV": 0.0, "states_at_fermi_level_per_eV_per_atom": 0.27, "unenhanced_sommerfeld_coefficient_mJ_per_K2_per_mol_of_atoms": 0.63, "density_g_per_cm3": 3.75, "volume_Å3_per_atom": 11.12, "magnetic_order": "ferromagnetic", "kind_of_order_is_decided_in_this_method": false, "net_moment_μB_per_formula_unit": 6.0, "dimensions_of_bonding": 3, "is_polar": false, "nearest_neighbours_Å": {"V–O": 1.64, "Li–O": 1.96}, "neighbours": {"Li": "5 O (1 at 1.96, 2 at 2.04 and 2 at 2.53 Å)", "V1": "6 O at 1.87 to 2.11 Å [VO₆ octahedron, uneven bonds, angles 80 to 102°]", "V2": "5 O (1 at 1.64 and 4 at 1.88 to 2.03 Å) [VO₅ square pyramid]", "V3": "6 O (1 at 1.65, 4 at 1.89 to 2.00 and 1 at 2.55 Å) [VO₆ octahedron, uneven bonds, angles 72 to 106°]", "O1": "2 V at 1.88 Å (180° apart) and 4 Li at 2.53 Å", "O2 and O7": "3 V at 1.87 to 2.00 Å", "O3": "2 V at 1.64 and 2.11 Å (173° apart)", "O4": "1 V at 1.65 Å and 2 Li at 2.04 Å", "O5": "4 V (2 at 1.91, 1 at 2.02 and 1 at 2.55 Å)", "O6": "3 V (2 at 1.95 and 1 at 2.03 Å) and 1 Li at 1.96 Å"}, "shortest_distances_of_other_pairs_Å": {"V–V": 2.9, "Li–V": 2.92, "Li–Li": 3.53}, "lowest_mixture_of_other_formulas": [{"formula": "LiV2O5", "space_group": "Pnma", "share_of_atoms": 0.476, "formation_energy_eV_per_atom": -2.46, "structure_is_from": "the Materials Project"}, {"formula": "LiV3O6", "space_group": "Cm", "share_of_atoms": 0.357, "formation_energy_eV_per_atom": -2.506, "structure_is_by_analogy": true}, {"formula": "V5O9", "space_group": "P-1", "share_of_atoms": 0.167, "formation_energy_eV_per_atom": -2.498}], "energy_above_that_mixture_meV_per_atom": 53}, "measured": ["Measured at 293 K: a = 11.857 Å, b = 3.660 Å, c = 10.909 Å and β = 100.43° (Bergström et al., Acta Crystallographica C, 1997; COD 2006165). The relaxed volume is 0.3% larger. In the measured cell, the relaxed fractional coordinates put every atom within 0.13 Å of its measured place.", "Measured: volume 11.09 Å³/atom (293 K, diffraction)."], "notes_on_the_results": {"notes": ["Another state ties with parallel spins, which are shown by convention.", "Through its 5 O, Li shares edges with 3 Li and 2 V, and corners with 2 Li (Li–O–Li 180°) and 5 V. Through its 6 O, V1 shares edges with 4 V, and corners with 4 V (V–O–V 146 to 173°). Through its 5 O, V2 shares edges with 2 Li and 2 V, and corners with 3 Li and 4 V (V–O–V 139 to 180°). Through its 6 O, V3 shares edges with 5 V, and corners with 2 Li and 3 V (V–O–V 146°).", "The magnetic order is undecided, since the lowest states are too close to rank with confidence.", "Occupations of the d shells' natural orbitals, out of 1 for each spin, with U = 1 eV on V: V1, majority 0.96, 0.50, 0.32, 0.28, 0.26 and minority 0.27, 0.24, 0.15, 0.13, 0.09; V2, majority 0.84, 0.35, 0.32 × 2, 0.27 and minority 0.30, 0.26, 0.24, 0.23, 0.11; V3, majority 0.90, 0.37, 0.29, 0.28, 0.27 and minority 0.31, 0.26, 0.22 × 2, 0.11.", "The electrons with a U may settle in several states, and this is the lowest that a search found in this cell.", "The crystal comes out as a metal with its U, which suits insulators: a U favours moments, and an order of charges or orbitals that would open a gap can be missed."]}, "run_times": {"relaxation_and_ground_state": ["The learned potential PET-OMat, first guess at the structure, which DFT may not use (21 atoms): 11 s on 4 vCPUs (AMD EPYC).", "r²SCAN+U single point, 4 runs (21 atoms, spin-polarised): from 13 s (24 k-points, light settings) to 21 s (48 k-points) on 4 vCPUs (AMD EPYC), summing to 70 s.", "r²SCAN+U single point, 49 runs: from 9 s (21 atoms, 120 k-points, light settings) to 80 s (21 atoms, 450 k-points, spin-polarised) on 16 vCPUs (AMD EPYC), summing to 23 min.", "r²SCAN+U search for the lowest filling of the orbitals, 3 runs (spin-polarised, light settings): from 16 s (21 atoms, 15 k-points) to 24 min (42 atoms, 10 k-points) on 4 vCPUs (AMD EPYC), summing to 26 min.", "r²SCAN+U relaxation, 4 runs (spin-polarised): from 64 s (21 atoms, 180 k-points, 10 steps) to 3.0 min (42 atoms, 90 k-points, 13 steps) on 16 vCPUs (AMD EPYC), summing to 9.1 min.", "r²SCAN+U single point, 3 runs (42 atoms, spin-polarised): from 29 s (40 k-points) to 2.1 min (225 k-points) on 16 vCPUs (AMD EPYC), summing to 3.1 min.", "r²SCAN+U relaxation (42 atoms, 96 k-points, spin-polarised, 12 steps): 3.0 min on 16 vCPUs (AMD EPYC).", "r²SCAN+U single point with band energies, 3 runs (21 atoms, 450 k-points, spin-polarised): from 32 s (bands at 21 k-points) to 63 s (bands at 277 k-points) on 16 vCPUs (AMD EPYC), summing to 2.2 min.", "Together these used 13 vCPU-hours."]}}